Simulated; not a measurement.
{"formula": "NiPd3", "space_group": "I4/mmm", "property": "Bader charges", "method": {"name": "r²SCAN, with Bader's analysis of the density", "program": "our DFT code", "known_error": "In our tests on over 100 crystals, our DFT code's and VASP's mean charges of an element differed by 0.01 e in the median, and by about 0.3 e at most, in perchlorates, where our DFT code's match a calculation with all the electrons."}, "notes": ["A Bader charge is not an oxidation state: in a salt it's usually smaller, and in an alloy it also counts how the atoms share the space.", "Our own script averages the atoms' charges, and gives any maximum of the density on a bond between two like atoms of a non-metal or metalloid to those atoms.", "Electrons between the atoms, as in an electride, count as an atom's unless the density has a maximum there.", "The remaining notes are on the crystal's structure and ground state.", "r²SCAN can give a metal moments that are too large, or that the real one lacks, and can choose the wrong order."], "values": {"mean_charges_e": {"Ni": 0.36, "Pd": -0.12}, "mean_basin_volumes_Å3": {"Ni": 11.1, "Pd": 15.0}}, "structure": {"cell": {"a": 3.829, "c": 7.647}, "sites": [["Ni", "2a", 0, 0, 0], ["Pd", "2b", 0, 0, 0.5], ["Pd", "4d", 0, 0.5, 0.25]], "relaxed_in": "r²SCAN", "starting_structure": "a calculated one from the Alexandria database"}, "ground_state": {"method": "r²SCAN", "program": "our DFT code", "energy_above_hull_meV_per_atom": 44, "magnetic_order": "ferromagnetic"}, "notes_on_the_results": {"notes": ["The remaining notes are on the crystal's structure and ground state.", "The crystal lies 44 meV per atom above another structure of this formula, one built by analogy with a form of NiPdPt₂, in space group P4/mmm."]}, "run_times": {"this_property": ["Our DFT code, r²SCAN single point with Bader charges (4 atoms, 3,456 k-points, spin-polarised): 86 s on 4 vCPUs (AMD EPYC)."]}}